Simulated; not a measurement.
{"film": "amorphous In–Zn oxide (In:Zn = 1:2)", "defect": "none", "method": "Plane-wave PAW DFT in VASP 6.6.1, with the potentials In_d, Ga_d_GW, Zn, O and H, at 450 eV, in a periodic amorphous cell of about 72 metal atoms, made self-consistent at the one k-point (¼, ¼, ¼). Each run begins with a rough one in PBEsol, which in a charged cell gives a BRMIX warning, as it starts from neutral atoms. Every run is a single point at a structure that r²SCAN relaxed in our DFT code, in a cell that a learned potential had quenched. The O K edge is the absorption of X-rays by one O's 1s electron, in the dipole approximation, as the mean of three polarisations. The cell is made self-consistent, without spin, with a whole 1s electron or half of one taken from that O and from the cell, in the meta-GGA r²SCAN or LAK. With that density held, the empty levels are found at four special k-points. A line's energy is its level, plus the cost in total energy of the whole hole in the same functional, plus one constant for each method, which puts crystalline ZnO's highest peak at 537.6 eV, the median of seven published spectra, which span 1.1 eV. Lines are Gaussians, 1 eV wide at half height, and there are no vibrations or excitations of a second electron. Everything is for 528 to 548 eV. The edge is where the cross-section first reaches 0.25 Mb, the mean energy is weighted by it, and a peak is a maximum that stands out by 3% of the highest. An initial-state shift is the depth of r²SCAN's 1s level with no hole, less the mean in the perfect cell. The O were drawn at random. In, Ga and Zn count as bonded to O within 2.65, 2.35 and 2.5 Å, and to H within 2.45, 2.2 and 2.25, and H to O within 1.3.", "film's_making": "The film is modelled by 7 cubic, periodic and stoichiometric cells of 156 atoms, with no surface and no hydrogen of their own. A learned potential cooled each from a melt, at 10 K/ps from 1,900 to 700 K, at no pressure. 1 more of this film's cells was dropped for beginning to crystallise. r²SCAN relaxed the cells to zero pressure, though a cube keeps a shear stress of about 1 GPa, and aged them: it put a vacancy (neutral, and +2) or a proton at each O, or a hydride beside each metal atom, relaxed, undid that and relaxed again, and kept any form that was over 0.04 eV lower with no O–O or metal–metal bond. A wider search can still find lower ones. A sputtered or ALD film isn't made so, and its structure may differ.", "known_errors": "At three sites in r²SCAN with a whole hole, a 3×3×3 mesh in place of the four k-points changed the cross-section by 1% on average, and moved the edge and peaks by at most 0.1 eV, though a faint peak can come or go. No larger cell was tried, and no second code has repeated a spectrum.", "lab_check": "Six measured peaks of crystalline β-Ga₂O₃, In₂O₃ and Mg(OH)₂ were compared with our nearest ones. On the scale that we had fixed beforehand, from the highest peaks of ZnO and MgO, r²SCAN's with a whole hole were 1.0 eV off on average, or 30% of the peaks' spacing, which misses our bar of 15%. That matched different peaks of MgO, so after seeing the spectra we set the scale here on ZnO alone. On it the miss is 0.5 eV (15%) with a whole hole in either functional, which is no fresh test. Half a hole does as well on the oxides, but gives no separate first peak in the hydroxide. The heights weren't checked, and we found no measured spectrum of a film like these or of a defect.", "series": "O K edges: perfect cells of amorphous In–Zn oxide (In:Zn = 1:2)", "cell": {"name": "cell 5", "atoms": "In24 Zn48 O84", "side_Å": 12.48, "film's_density_g/cm³": 6.17}, "atoms": [{"O": "atom 131", "neighbours_(and_how_many_O_each_metal_has)": "Zn at 1.97 Å (4 O), Zn at 2.05 Å (4 O), Zn at 2.07 Å (5 O), In at 2.10 Å (6 O)", "initial-state_shift_in_r²SCAN_eV": -0.33, "cross-section_in_Mb_at_every_0.5_eV_from_528_eV": {"r²SCAN, whole hole": "0.00 0.00 0.00 0.00 0.01 0.03 0.08 0.15 0.22 0.33 0.57 0.90 1.07 1.07 1.01 0.81 0.69 0.73 0.78 0.73 0.70 0.72 0.69 0.63 0.56 0.54 0.55 0.54 0.49 0.42 0.38 0.34 0.32 0.32 0.30 0.29 0.31 0.35 0.38 0.36 0.34"}, "peaks_in_eV_(and_Mb)": {"r²SCAN, whole hole": "534.1 (1.08), 537.0 (0.78), 547.0 (0.38)", "r²SCAN, half a hole": "534.7 (1.13), 538.7 (0.91), 546.4 (0.43)", "LAK, whole hole": "534.0 (1.07), 536.9 (0.76), 547.0 (0.37)"}, "edge_eV": {"r²SCAN, whole hole": 532.17, "r²SCAN, half a hole": 532.09, "LAK, whole hole": 532.16}, "mean_energy_eV": {"r²SCAN, whole hole": 538.51, "r²SCAN, half a hole": 538.72, "LAK, whole hole": 538.48}}, {"O": "atom 137", "neighbours_(and_how_many_O_each_metal_has)": "Zn at 1.94 Å (5 O), In at 2.10 Å (6 O), In at 2.14 Å (6 O), In at 2.28 Å (5 O)", "initial-state_shift_in_r²SCAN_eV": -0.33, "cross-section_in_Mb_at_every_0.5_eV_from_528_eV": {"r²SCAN, whole hole": "0.00 0.00 0.00 0.00 0.01 0.03 0.08 0.17 0.31 0.50 0.70 0.85 0.84 0.81 0.74 0.67 0.69 0.72 0.70 0.72 0.74 0.72 0.68 0.64 0.69 0.73 0.64 0.54 0.51 0.49 0.46 0.39 0.35 0.35 0.32 0.28 0.24 0.22 0.25 0.29 0.33"}, "peaks_in_eV_(and_Mb)": {"r²SCAN, whole hole": "533.7 (0.86), 537.9 (0.74), 540.4 (0.73)", "r²SCAN, half a hole": "533.5 (0.87), 538.1 (0.88), 540.1 (0.90)", "LAK, whole hole": "533.7 (0.84), 536.5 (0.70), 540.4 (0.71)"}, "edge_eV": {"r²SCAN, whole hole": 531.81, "r²SCAN, half a hole": 531.61, "LAK, whole hole": 531.83}, "mean_energy_eV": {"r²SCAN, whole hole": 538.52, "r²SCAN, half a hole": 538.73, "LAK, whole hole": 538.52}}, {"O": "atom 125", "neighbours_(and_how_many_O_each_metal_has)": "Zn at 1.94 Å (4 O), In at 2.10 Å (5 O), Zn at 2.15 Å (4 O), Zn at 2.18 Å (5 O), Zn at 2.26 Å (5 O)", "initial-state_shift_in_r²SCAN_eV": 0.11, "cross-section_in_Mb_at_every_0.5_eV_from_528_eV": {"r²SCAN, whole hole": "0.00 0.00 0.00 0.00 0.00 0.02 0.06 0.14 0.32 0.55 0.72 0.86 1.00 1.07 0.96 0.80 0.70 0.68 0.72 0.79 0.78 0.62 0.50 0.50 0.56 0.55 0.55 0.55 0.52 0.48 0.44 0.43 0.41 0.37 0.32 0.32 0.34 0.35 0.38 0.41 0.41"}, "peaks_in_eV_(and_Mb)": {"r²SCAN, whole hole": "534.4 (1.07), 537.7 (0.81), 540.1 (0.56)", "r²SCAN, half a hole": "534.3 (1.12), 537.4 (1.03), 541.1 (0.72)", "LAK, whole hole": "534.4 (1.03), 537.7 (0.76), 541.2 (0.54)"}, "edge_eV": {"r²SCAN, whole hole": 531.85, "r²SCAN, half a hole": 531.6, "LAK, whole hole": 531.76}, "mean_energy_eV": {"r²SCAN, whole hole": 538.59, "r²SCAN, half a hole": 538.75, "LAK, whole hole": 538.55}}, {"O": "atom 95", "neighbours_(and_how_many_O_each_metal_has)": "Zn at 1.98 Å (4 O), Zn at 2.05 Å (4 O), Zn at 2.09 Å (5 O), In at 2.33 Å (5 O)", "initial-state_shift_in_r²SCAN_eV": -0.26, "cross-section_in_Mb_at_every_0.5_eV_from_528_eV": {"r²SCAN, whole hole": "0.00 0.00 0.00 0.00 0.01 0.04 0.12 0.28 0.52 0.83 1.00 0.89 0.78 0.68 0.61 0.60 0.58 0.59 0.68 0.85 0.96 0.89 0.82 0.72 0.60 0.52 0.48 0.42 0.37 0.35 0.36 0.35 0.31 0.27 0.25 0.25 0.29 0.33 0.34 0.35 0.36"}, "peaks_in_eV_(and_Mb)": {"r²SCAN, whole hole": "533.0 (1.00), 538.0 (0.96)", "r²SCAN, half a hole": "533.0 (0.96), 538.6 (1.06)", "LAK, whole hole": "532.9 (0.99), 538.0 (0.95)"}, "edge_eV": {"r²SCAN, whole hole": 531.43, "r²SCAN, half a hole": 531.18, "LAK, whole hole": 531.39}, "mean_energy_eV": {"r²SCAN, whole hole": 538.19, "r²SCAN, half a hole": 538.33, "LAK, whole hole": 538.17}}, {"O": "atom 124", "neighbours_(and_how_many_O_each_metal_has)": "Zn at 1.91 Å (4 O), In at 2.09 Å (6 O), In at 2.10 Å (6 O)", "initial-state_shift_in_r²SCAN_eV": -0.42, "cross-section_in_Mb_at_every_0.5_eV_from_528_eV": {"r²SCAN, whole hole": "0.00 0.00 0.00 0.00 0.01 0.04 0.11 0.26 0.53 0.78 0.89 0.83 0.66 0.56 0.62 0.77 0.86 0.87 0.82 0.76 0.70 0.66 0.61 0.55 0.46 0.39 0.37 0.38 0.38 0.37 0.37 0.36 0.32 0.30 0.29 0.26 0.24 0.29 0.35 0.38 0.41"}, "peaks_in_eV_(and_Mb)": {"r²SCAN, whole hole": "533.1 (0.89), 536.3 (0.87)", "r²SCAN, half a hole": "533.0 (0.96), 537.2 (0.99)", "LAK, whole hole": "533.1 (0.88), 536.2 (0.84)"}, "edge_eV": {"r²SCAN, whole hole": 531.47, "r²SCAN, half a hole": 531.33, "LAK, whole hole": 531.43}, "mean_energy_eV": {"r²SCAN, whole hole": 538.18, "r²SCAN, half a hole": 538.32, "LAK, whole hole": 538.14}}, {"O": "atom 79", "neighbours_(and_how_many_O_each_metal_has)": "Zn at 1.96 Å (5 O), Zn at 1.97 Å (4 O), In at 2.13 Å (6 O), In at 2.25 Å (6 O)", "initial-state_shift_in_r²SCAN_eV": -0.57, "cross-section_in_Mb_at_every_0.5_eV_from_528_eV": {"r²SCAN, whole hole": "0.00 0.00 0.00 0.00 0.01 0.03 0.08 0.17 0.31 0.52 0.72 0.74 0.76 0.79 0.72 0.70 0.77 0.81 0.78 0.77 0.77 0.68 0.64 0.65 0.61 0.58 0.62 0.68 0.69 0.64 0.52 0.43 0.40 0.38 0.36 0.32 0.28 0.25 0.24 0.23 0.25"}, "peaks_in_eV_(and_Mb)": {"r²SCAN, whole hole": "534.4 (0.79), 536.4 (0.81), 541.9 (0.70)", "r²SCAN, half a hole": "534.3 (0.83), 537.5 (0.95), 539.1 (0.85), 541.7 (0.90)", "LAK, whole hole": "534.2 (0.77), 536.4 (0.79), 541.9 (0.69)"}, "edge_eV": {"r²SCAN, whole hole": 531.8, "r²SCAN, half a hole": 531.71, "LAK, whole hole": 531.79}, "mean_energy_eV": {"r²SCAN, whole hole": 538.64, "r²SCAN, half a hole": 538.9, "LAK, whole hole": 538.62}}, {"O": "atom 84", "neighbours_(and_how_many_O_each_metal_has)": "Zn at 2.02 Å (4 O), In at 2.14 Å (6 O), In at 2.18 Å (6 O)", "initial-state_shift_in_r²SCAN_eV": 0.21, "cross-section_in_Mb_at_every_0.5_eV_from_528_eV": {"r²SCAN, whole hole": "0.00 0.00 0.00 0.00 0.01 0.06 0.22 0.54 0.75 0.91 1.00 0.90 0.80 0.75 0.70 0.63 0.60 0.53 0.46 0.48 0.56 0.59 0.56 0.47 0.43 0.45 0.48 0.55 0.56 0.49 0.43 0.43 0.40 0.35 0.33 0.33 0.36 0.40 0.40 0.37 0.33"}, "peaks_in_eV_(and_Mb)": {"r²SCAN, whole hole": "532.9 (1.00), 538.5 (0.59), 541.8 (0.56), 546.8 (0.41)", "r²SCAN, half a hole": "533.2 (1.12), 538.5 (0.73), 541.6 (0.69), 546.5 (0.46)", "LAK, whole hole": "532.8 (0.97), 538.5 (0.57), 541.9 (0.55), 546.7 (0.40)"}, "edge_eV": {"r²SCAN, whole hole": 531.05, "r²SCAN, half a hole": 530.75, "LAK, whole hole": 530.97}, "mean_energy_eV": {"r²SCAN, whole hole": 538.22, "r²SCAN, half a hole": 538.2, "LAK, whole hole": 538.18}}, {"O": "atom 92", "neighbours_(and_how_many_O_each_metal_has)": "Zn at 1.94 Å (4 O), Zn at 2.05 Å (5 O), In at 2.18 Å (5 O), In at 2.24 Å (6 O)", "initial-state_shift_in_r²SCAN_eV": -0.08, "cross-section_in_Mb_at_every_0.5_eV_from_528_eV": {"r²SCAN, whole hole": "0.00 0.00 0.00 0.00 0.00 0.02 0.08 0.18 0.31 0.45 0.65 0.88 1.02 0.95 0.82 0.75 0.70 0.71 0.79 0.87 0.94 0.91 0.79 0.69 0.57 0.50 0.43 0.33 0.29 0.30 0.31 0.33 0.34 0.31 0.28 0.27 0.29 0.30 0.30 0.30 0.32"}, "peaks_in_eV_(and_Mb)": {"r²SCAN, whole hole": "534.0 (1.02), 538.1 (0.95), 543.9 (0.35)", "r²SCAN, half a hole": "534.3 (0.98), 538.0 (1.21)", "LAK, whole hole": "534.0 (1.02), 538.1 (0.90), 543.9 (0.33)"}, "edge_eV": {"r²SCAN, whole hole": 531.78, "r²SCAN, half a hole": 531.58, "LAK, whole hole": 531.77}, "mean_energy_eV": {"r²SCAN, whole hole": 538.24, "r²SCAN, half a hole": 538.45, "LAK, whole hole": 538.21}}], "mean_spectrum_of_those_atoms": {"cross-section_in_Mb_at_every_0.5_eV_from_528_eV": {"r²SCAN, whole hole": "0.00 0.00 0.00 0.00 0.01 0.03 0.10 0.24 0.41 0.61 0.78 0.86 0.87 0.83 0.77 0.72 0.70 0.71 0.72 0.75 0.77 0.72 0.66 0.61 0.56 0.53 0.52 0.50 0.48 0.44 0.41 0.38 0.36 0.33 0.31 0.29 0.29 0.31 0.33 0.34 0.34", "r²SCAN, half a hole": "0.00 0.00 0.00 0.01 0.03 0.09 0.17 0.28 0.43 0.63 0.79 0.87 0.88 0.88 0.85 0.80 0.79 0.79 0.84 0.92 0.92 0.88 0.84 0.77 0.72 0.69 0.66 0.64 0.60 0.55 0.51 0.47 0.44 0.39 0.36 0.34 0.36 0.37 0.37 0.38 0.39", "LAK, whole hole": "0.00 0.00 0.00 0.00 0.01 0.04 0.11 0.25 0.42 0.62 0.78 0.85 0.86 0.81 0.75 0.69 0.67 0.68 0.69 0.71 0.73 0.69 0.64 0.58 0.54 0.51 0.50 0.48 0.46 0.43 0.40 0.37 0.35 0.33 0.30 0.29 0.29 0.31 0.32 0.33 0.34"}, "peaks_in_eV_(and_Mb)": {"r²SCAN, whole hole": "533.8 (0.87), 537.9 (0.77)", "r²SCAN, half a hole": "534.4 (0.88), 537.7 (0.93)", "LAK, whole hole": "533.8 (0.86), 537.9 (0.73)"}, "edge_eV": {"r²SCAN, whole hole": 531.54, "r²SCAN, half a hole": 531.35, "LAK, whole hole": 531.49}, "mean_energy_eV": {"r²SCAN, whole hole": 538.39, "r²SCAN, half a hole": 538.55, "LAK, whole hole": 538.36}}, "run_times": ["r²SCAN ground state, with core levels and field gradients, in VASP (156 atoms): 573 s on 16 vCPUs (AMD EPYC).", "r²SCAN single point with a core hole, and its absorption at that density, in VASP, 8 runs (156 atoms): 1,219 to 2,980 s each on 16 vCPUs (AMD EPYC, Intel Xeon).", "r²SCAN single point with half a core hole, and its absorption at that density, in VASP, 8 runs (156 atoms): 1,376 to 3,137 s each on 16 vCPUs (AMD EPYC, Intel Xeon).", "LAK single point with a core hole, and its absorption at that density, in VASP, 8 runs (156 atoms): 1,039 to 3,575 s each on 16 vCPUs (AMD EPYC, Intel Xeon).", "LAK ground state, with core levels and field gradients, in VASP (156 atoms): 672 s on 16 vCPUs (Intel Xeon)."]}